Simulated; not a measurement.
{"formula": "BaSrPI", "space_group": "R3m", "property": "Bader charges", "method": {"name": "r²SCAN+rVV10, with Bader's analysis of the density", "program": "our DFT code", "known_error": "In our tests on over 100 crystals, our DFT code's and VASP's mean charges of an element differed by 0.01 e in the median, and by about 0.3 e at most, in perchlorates, where our DFT code's match a calculation with all the electrons."}, "notes": ["A Bader charge is not an oxidation state: in a salt it's usually smaller, and in an alloy it also counts how the atoms share the space.", "Our own script averages the atoms' charges, and gives any maximum of the density on a bond between two like atoms of a non-metal or metalloid to those atoms.", "The values leave out spin–orbit coupling.", "The remaining notes are on the crystal's structure and ground state.", "The gap in r²SCAN+rVV10 is typically 20 to 30% too narrow, by our tests."], "structure": {"cell": {"a": 4.612, "c": 24.058}, "sites": [["Ba", "3a", 0, 0, 0], ["Sr", "3a", 0, 0, 0.4655], ["P", "3a", 0, 0, 0.7367], ["I", "3a", 0, 0, 0.2278]], "relaxed_in": "r²SCAN+rVV10", "starting_structure": "a calculated one from the Open Quantum Materials Database"}, "values": {"mean_charges_e": {"Ba": 1.34, "Sr": 1.46, "P": -1.97, "I": -0.84}, "mean_basin_volumes_Å3": {"Ba": 29.7, "Sr": 21.1, "P": 43.6, "I": 53.2}}, "ground_state": {"method": "r²SCAN+rVV10", "program": "our DFT code", "energy_above_hull_meV_per_atom": 6, "magnetic_order": "none"}, "run_times": {"this_property": ["Our DFT code, r²SCAN+rVV10 single point with Bader charges (4 atoms, 256 k-points): 15 s on 4 vCPUs (Intel Xeon)."]}}